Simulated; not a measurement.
{"formula": "V12GaSi3", "space_group": "Pmmm", "property": "magnetic ground state among collinear orders", "method": {"name": "r²SCAN", "program": "dft", "known_error": "On metals of V to Ni other than oxides and halides in our tests, it told rightly whether a magnet has a net moment or is an antiferromagnet in 82 of 96, made strong magnets' net moments 14% too large on average, and gave moments to 13 of 22 that have no magnetic order. Its competing phases and elements may have used any of our builds. Put on one zero, their energies agreed within 0.13 meV per atom in nine of ten, but about one magnetic run in fifty ended in another state."}, "notes": ["The moments are spins alone, and a site's is that within a sphere whose radius is about 0.4 of its atom's shortest bond.", "A label such as V1 counts that element's sites, in the structure's order.", "Moments that are too large can reverse the polarisation's sign, as they do in iron.", "In our tests r²SCAN made most magnetic metals' net moments too large, a few by over half. A weak moment can be several times too large, and even a large one may not be real."], "caution": "Some of these results are doubtful; see the notes after them.", "values": {"magnetic_order": "ferromagnetic", "kind_of_order_is_decided_in_this_method": true, "net_moment_μB_per_formula_unit": 3.83, "magnetisation_T": 0.22, "site_moments_μB": {"V1": 0.26, "V2": 0.18, "V3": 0.28, "V4": 0.19, "V5": 0.23}, "spin_polarisation_at_fermi_level_percent": -40, "list_of_orders": [{"order": "parallel spins", "energy_meV_per_magnetic_atom": 0}, {"order": "no moments", "energy_meV_per_magnetic_atom": 6.7}]}, "structure": {"cell": {"a": 4.693, "b": 4.702, "c": 9.391}, "sites": [["V", "2i", 0.2428, 0, 0], ["V", "2j", 0.2508, 0, 0.5], ["V", "2r", 0, 0.5, 0.1276], ["V", "2r", 0, 0.5, 0.3734], ["V", "4v", 0.5, 0.2462, 0.2546], ["Ga", "1f", 0.5, 0.5, 0], ["Si", "1h", 0.5, 0.5, 0.5], ["Si", "2q", 0, 0, 0.2508]], "relaxed_in": "r²SCAN", "starting_structure": "a calculated one from the Alexandria database"}, "ground_state": {"method": "r²SCAN", "program": "dft", "energy_above_hull_meV_per_atom": 14}, "notes_on_the_results": {"notes": ["By their coarse meshes of k-points, the list's energies can be several meV off.", "The polarisation is averaged over about 0.1 eV, and is negative since it favours the minority spin.", "DFT often gives a metal weak moments that the real one lacks, so this one's may not be real.", "This is the lowest state found from ten collinear starts. The list's distances and energies, per V, are from rougher runs with fewer k-points, on the structure relaxed from parallel spins. With the two compared states relaxed and with the full k-points, the best other state lies 4.9 meV per V higher."]}}